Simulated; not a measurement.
{"formula": "C10H23NOZn", "space_group": "P-1", "property": "spin–orbit splittings at the band edges", "method": {"name": "r²SCAN with spin–orbit coupling", "program": "dft", "known_error": "In our tests on 11 semiconductors with no atom heavier than tellurium, r²SCAN's split-off energies were typically 5% under the measured ones (in Carrier and Wei, arXiv:cond-mat/0403409), while its gaps are usually too narrow, and its spin splittings have had only one test against measurement (Sakano et al., arXiv:1205.3005)."}, "notes": ["The bands, and so the gap, were made self-consistent with spin–orbit coupling, with no atom moved.", "The crystal has an inversion, which with time reversal keeps every level twofold, so no band's spins are split.", "The remaining notes are on the crystal's structure and ground state.", "In a crystal of molecules, the gap in r²SCAN+rVV10 was typically 35 to 45% narrower than by G₀W₀ in our tests."], "caution": "The crystal's structure or ground state is in some doubt; see the notes after the results.", "values": {"r²SCAN_gap_without_the_coupling_eV": 4.39, "r²SCAN_gap_with_the_coupling_eV": 4.39, "valence_top_at": "Γ", "conduction_bottom_at": "Γ", "valence_spin_splitting_meV": 0, "valence_spin_splitting_coefficient_α_eV_Å": 0, "conduction_spin_splitting_meV": 0, "conduction_spin_splitting_coefficient_α_eV_Å": 0}, "structure": {"cell": {"a": 8.625, "b": 8.487, "c": 9.378, "alpha": 70.04, "beta": 76.15, "gamma": 62.57}, "sites": [["N", "2i", 0.253, 0.1399, 0.2236], ["H", "2i", 0.0185, 0.171, 0.3768], ["H", "2i", 0.0421, 0.3933, 0.1333], ["H", "2i", 0.0977, -0.0079, 0.286], ["H", "2i", 0.0999, 0.3394, 0.4388], ["H", "2i", 0.1036, 0.212, 0.0479], ["H", "2i", 0.1428, 0.4972, 0.2714], ["H", "2i", 0.1239, 0.881, 0.0259], ["H", "2i", 0.209, -0.0352, 0.4345], ["H", "2i", 0.1273, 0.112, 0.7798], ["H", "2i", 0.2376, 0.3297, 0.0065], ["H", "2i", 0.2714, 0.4031, 0.425], ["H", "2i", 0.2113, 0.7015, 0.9345], ["H", "2i", 0.2231, 0.9446, 0.6748], ["H", "2i", 0.2, 0.4195, 0.7089], ["H", "2i", 0.3172, 0.6832, 0.084], ["H", "2i", 0.3234, 0.092, 0.6603], ["H", "2i", 0.4024, 0.0963, 0.3869], ["H", "2i", 0.2758, 0.5319, 0.7837], ["H", "2i", 0.4219, 0.6099, 0.3447], ["H", "2i", 0.2659, 0.5929, 0.586], ["H", "2i", 0.4123, 0.377, 0.0803], ["H", "2i", 0.4938, 0.7118, 0.4317], ["H", "2i", 0.5094, 0.3446, 0.2372], ["Zn", "2i", 0.4575, 0.8958, 0.1557], ["C", "2i", 0.1374, 0.0641, 0.3373], ["C", "2i", 0.1529, 0.2781, 0.0963], ["C", "2i", 0.2037, 0.3721, 0.3608], ["C", "2i", 0.2453, 0.7783, 0.9855], ["C", "2i", 0.2514, 1.0136, 0.7382], ["C", "2i", 0.3365, 0.2131, 0.2931], ["C", "2i", 0.2977, 0.4755, 0.6881], ["C", "2i", 0.3555, 0.8746, 0.8728], ["C", "2i", 0.4737, 0.2731, 0.1815], ["C", "2i", 0.5149, 0.6713, 0.3266], ["O", "2i", 0.3903, 0.9709, 0.9484]], "relaxed_in": "r²SCAN+rVV10", "starting_structure": "a measured one from the Crystallography Open Database"}, "ground_state": {"method": "r²SCAN+rVV10", "program": "dft", "energy_above_hull_meV_per_atom": 102, "magnetic_order": "none"}, "notes_on_the_results": {"notes": ["Without the coupling, neither edge is a threefold level that lies clear of the other bands, so no split-off energy is given.", "The remaining notes are on the crystal's structure and ground state.", "The crystal's relaxation moved far from the starting structure.", "Its volume ends 7% smaller than in the measured structure from which it began. The calculation leaves out thermal and zero-point expansion."]}, "run_times": {"this_property": ["r²SCAN single point, 2 runs (72 atoms): 7 s (18 k-points) and 25 s (80 k-points) on 16 vCPUs (AMD EPYC).", "r²SCAN single point with band energies, 2 runs (72 atoms, 18 k-points): 9 s (bands at 7 k-points) and 26 s (bands at 96 k-points) on 16 vCPUs (AMD EPYC).", "r²SCAN+SOC single point with band energies (72 atoms, 18 k-points, with a search for the band edges over many further k-points): 40 s on 16 vCPUs (AMD EPYC).", "Together these used 29 vCPU-minutes."]}}